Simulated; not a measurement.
{"formula": "Al3Te4", "space_group": "R-3m", "property": "orbital make-up of the electronic states", "method": {"name": "r²SCAN+rVV10, with Löwdin's projections of the states", "program": "our DFT code", "known_error": "In our tests on 61 crystals, our DFT code and VASP agreed within 0.05 eV on a centre and 1 point on a share nine times in ten, but another choice of orbitals often changes a share by 10 to 60% of itself, and typically moves a centre by 0.1 eV, or by 0.3 for an early metal's d and 0.7 for a metal's p."}, "notes": ["Our DFT code projects the states on free atoms' orbitals, made orthogonal by Löwdin's method, and our own script averages over energy, so counts and shares are approximate.", "A shell's centre is the mean energy of the middle 80% of its filled states, over all its element's atoms, and its marks are the means around their 10% and 90% points. Its count includes its share of the bonds, so a formally empty shell has one too.", "Energies are from the Fermi level, and states are counted down to −17 eV. A shell may have gaps between its marks, so its centre is a mean and needn't be a level. Weight in a distant band can pull a mark far out, and the centre too.", "Densities of states are of both spins, and are converged to about 5%, except beside narrow peaks and in dips. Those at the Fermi level are averaged over about 0.1 eV, so beside a steep edge they take in its tail.", "The rest of the states lies in shells that aren't named, such as most elements' outer s, or in no orbital, as between the atoms.", "These states are calculated without spin–orbit coupling, which would split Te 5p."], "values": {"filled_shells": {"Al 3p": {"electrons_per_atom": 1.9, "centre_eV": null, "lower_mark_eV": null, "upper_mark_eV": -1.8}, "Te 5s": {"electrons_per_atom": 1.7, "centre_eV": -11.67, "lower_mark_eV": -12.9, "upper_mark_eV": -6.9}, "Te 5p": {"electrons_per_atom": 4.3, "centre_eV": -3.35, "lower_mark_eV": -6.3, "upper_mark_eV": -1.5}}, "states_at_the_fermi_level_per_eV_per_atom": 0.19, "mean_states_per_eV_per_atom_in_ranges_from_the_fermi_level": {"−1.5 to 0 eV": 0.25, "−0.3 to 0 eV": 0.15, "0 to 0.3 eV": 0.27, "0 to 1.5 eV": 0.29}, "shares_at_the_fermi_level_percent": {"Al 3p": 30, "Te 5p": 28, "Te 5s": 3, "the rest": 38}, "states_at_the_fermi_level_per_eV_per_atom_of_its_element": {"Al 3p": 0.13, "Te 5s": 0.01, "Te 5p": 0.095}}, "structure": {"cell": {"a": 4.032, "c": 40.162}, "sites": [["Al", "3a", 0, 0, 0], ["Al", "6c", 0, 0, 0.4233], ["Te", "6c", 0, 0, 0.1232], ["Te", "6c", 0, 0, 0.2929]], "relaxed_in": "r²SCAN+rVV10", "starting_structure": "a calculated one from the Alexandria database"}, "ground_state": {"method": "r²SCAN+rVV10", "program": "our DFT code", "energy_above_hull_meV_per_atom": 94, "magnetic_order": "none"}, "notes_on_the_results": {"notes": ["Part of Al 3p lies far down, among the s bands, which pull its lower mark down to −12.3 eV, and can pull its centre too, which comes out at −5.59 eV, so neither is given as a value.", "Within 1.5 eV of the Fermi level the density of states, per eV and atom and averaged over about 0.1 eV, is highest (0.70) at the lower end of that range. Within 1.5 eV of the Fermi level it is lowest (0.10) at −0.75 eV."]}, "run_times": {"this_property": ["Our DFT code, r²SCAN+rVV10 single point with density of states (7 atoms, 10×10×10 k-mesh, 19×19×19 k-mesh for the density of states): 23 s on 16 vCPUs (AMD EPYC)."]}}